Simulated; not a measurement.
{"formula": "CeMn2SnO6", "space_group": "R3", "property": "effective masses", "method": {"name": "r²SCAN+U without spin–orbit coupling or phonons, as the bare bands' conductivity masses, averaged over each edge's carriers at 300 K", "program": "The DFT code and BoltzTraP2 26.3.1"}, "notes": ["A carrier's mass is the harmonic mean over directions.", "The distance to the next band is the least at one k-point, among the states within 0.1 eV of the edge.", "A density-of-states mass is that of one band with both spins which would hold as many carriers.", "Spin–orbit coupling on its heavy atoms can change the masses markedly.", "The moments are held in their order, which a real crystal may have lost at 300 K. Another order, even of nearly the same energy, can halve or double a heavy mass.", "Values are capped at 50 mₑ. A heavier mass is only rough, and the interpolation's noise can make it far too light.", "These masses can depend strongly on the U, and with the same U two codes differed by a quarter in one of our tests. Real carriers in such a crystal may hop as small polarons, which are left out.", "Coordinates of k are in the reciprocal axes of the conventional cell.", "The remaining notes are on the crystal's structure and ground state.", "In our tests on oxides of divalent Mn or Ni, the gap in r²SCAN with a U was mostly too narrow, by up to 1.8 eV.", "r²SCAN+U can choose the wrong magnetic order, or give one to a crystal that really has none."], "caution": "Some of these results are doubtful; see the notes after them.", "values": {"electron_mass_mₑ": "over 50", "electron_masses_by_direction_mₑ": {"in the ab plane": "over 50", "along c": "over 50"}, "electron_density_of_states_mass_mₑ": 44, "effective_density_of_conduction_states_at_300_K_per_cm3": 7.4e+21, "conduction_bottom_at": "zone-boundary point k = (0, 0, 1.5)", "distance_to_the_next_conduction_band_of_its_spin_eV": 0.1, "distance_to_the_conduction_bottom_of_the_other_spin_eV": 0.03, "hole_mass_mₑ": 7.6, "hole_masses_by_direction_mₑ": {"in the ab plane": 7.3, "along c": 8.2}, "hole_density_of_states_mass_mₑ": 8.6, "effective_density_of_valence_states_at_300_K_per_cm3": 6.3e+20, "valence_top_at": "zone-boundary point k = (0.5, 0, 0.5)", "distance_to_the_next_valence_band_of_its_spin_eV": 0.0, "distance_to_the_valence_top_of_the_other_spin_eV": 0.26}, "structure": {"cell": {"a": 5.501, "c": 14.687}, "sites": [["Ce", "3a", 0, 0, 0], ["Mn", "3a", 0, 0, 0.2157], ["Mn", "3a", 0, 0, 0.7224], ["Sn", "3a", 0, 0, 0.5074], ["O", "9b", 0.0103, 0.3643, 0.7742], ["O", "9b", 0.0473, 0.6725, 0.2684]], "relaxed_in": "r²SCAN+U (U = 1 eV on Ce and 1.7 eV on Mn)", "starting_structure": "a calculated one from the Alexandria database"}, "ground_state": {"method": "r²SCAN+U", "program": "dft", "energy_above_hull_meV_per_atom": 78, "magnetic_order": "ferrimagnetic"}, "notes_on_the_results": {"notes": ["The conduction band comes within 0.02 eV of its bottom at the zone-boundary point k = (0.5, 0, 0.5) too.", "Electrons, whose edge lies at the zone-boundary point k = (0, 0, 1.5): 1600 mₑ in the ab plane and 2000 along c, with a harmonic mean of 1700. Their band comes within 0.02 eV of that edge at the zone-boundary point k = (0.5, 0, 0.5), where the gap counts as direct. Their density-of-states mass, that of one band with both spins which would hold as many carriers as all their valleys do, is 44.1 mₑ. At the edge's own wavevector, the next band of its spin lies 0.10 eV higher. Among the states within 0.1 eV of the edge, that vertical distance is no smaller. The other spin's edge lies about 0.03 eV higher.", "The gap of these bands, 1.22 eV, is well under HSE06's, 2.47, so their edges may be other states than the real ones, or have other shapes.", "The conduction band may be cerium's 4f, which r²SCAN misplaces.", "The remaining notes are on the crystal's structure and ground state.", "Its opposed Mn moments are equal, as in an antiferromagnet, and it counts as ferrimagnetic only because no symmetry relates their sites."], "on_the_method": {"known_error": "We have no test on magnets or on bands as narrow as its electrons' and holes', whose masses depend strongly on the functional and the U, and whose real carriers often hop as small polarons."}}, "run_times": {"this_property": ["r²SCAN+U single point with band energies, 5 runs (10 atoms, 7×7×7 k-mesh, spin-polarised): from 21 s (bands at 74 k-points) to 86 s (bands at 320 k-points) on 16 vCPUs (Intel Xeon), summing to 4.2 min.", "BoltzTraP2, band interpolation and Boltzmann transport (10 atoms, 17 bands, 335 irreducible k-points): 17 s on 4 vCPUs (AMD EPYC).", "Together these used 69 vCPU-minutes."]}}